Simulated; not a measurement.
{"formula": "ScPdAu", "space_group": "Cmcm", "property": "plasma frequency and Fermi velocity", "method": {"name": "r²SCAN", "program": "The DFT code and BoltzTraP2 26.3.1", "known_error": "In our tests on 28 metals, its plasma frequencies missed the measured ones by 13% in the median and were mostly too high, most of all in the magnets Fe and FeSn, at 1.7 and 2.6 times the measured."}, "notes": ["BoltzTraP2 interpolated the bands from 822 irreducible k-points. The sums over the Fermi surface are at 300 K, without spin–orbit coupling. The plasma frequency is Drude's, unscreened. All electrons are taken to have one mean free path λ, which isn't calculated. Correlations that make electrons heavier are left out."], "values": {"plasma_frequency_eV": 5.15, "rms_fermi_velocity_1e5_m_per_s": 5.68, "resistivity_times_mean_free_path_1e-16_ohm_m2": 11.3, "lowest_plasma_frequency_eV": 4.86, "highest_plasma_frequency_eV": 5.58, "resistivity_times_mean_free_path_along_best_axis_1e-16_ohm_m2": 9.59, "resistivity_times_mean_free_path_along_worst_axis_1e-16_ohm_m2": 13.9}, "structure": {"cell": {"a": 4.518, "b": 8.497, "c": 5.553}, "sites": [["Sc", "4c", 0, 0.31, 0.25], ["Pd", "4a", 0, 0, 0], ["Au", "4c", 0, 0.631, 0.25]], "relaxed_in": "r²SCAN", "starting_structure": "a calculated one from the Alexandria database"}, "ground_state": {"method": "r²SCAN", "program": "dft", "energy_above_hull_meV_per_atom": 85, "magnetic_order": "none"}, "notes_on_the_results": {"notes": ["The plasma frequency is 5.58 eV along a, 4.98 along b and 4.86 along c, with a root mean square of 5.15. On their own k-mesh, these sums have 0.56 states per eV and atom at the Fermi level.", "The resistivity times λ is 9.59 × 10⁻¹⁶ Ω m² along a, 11.2 along b and 13.9 along c, with a harmonic mean of 11.3."]}, "run_times": {"this_property": ["r²SCAN single point with band energies (6 atoms, 480 k-points, bands at 136 k-points): 26 s on 4 vCPUs (Intel Xeon).", "r²SCAN single point with band energies, 4 runs (6 atoms, 480 k-points): from 7 s (bands at 310 k-points) to 26 s (bands at 822 k-points) on 16 vCPUs (Intel Xeon), summing to 62 s.", "BoltzTraP2, band interpolation and Boltzmann transport, 3 runs (6 atoms, 4 bands): from 7 s (136 irreducible k-points) to 8 s (822 irreducible k-points) on 4 vCPUs (Intel Xeon), summing to 22 s.", "Together these used 20 vCPU-minutes."]}}